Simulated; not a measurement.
{"formula": "CrSO4·3H2O", "space_group": "Cc", "property": "piezoelectric response", "method": {"name": "r²SCAN+U (U = 1 eV on Cr), from the Berry phases and stresses of strained cells, the Born charges and the vibrations at Γ, at 0 K, with those charges from Berry phases, and with the electronic permittivity in HSE06, in its magnetic order", "program": "dft", "known_error": "In our tests of r²SCAN on three crystals like wurtzite, d₃₃ was 2 to 20% from the measured one, and a soft crystal's coefficients, or those whose electrons' and atoms' parts largely cancel, can be much further off; none of those tests was on a magnet."}, "notes": ["Perturbation theory here doesn't take r²SCAN with spin, so the electronic permittivity, on which k² and g rest in part, is HSE06's. In our tests HSE06's electronic permittivity was 5% below the measured one in MnO, and 7 to 25% below PBEsol+U's in four oxides. The H nuclei's zero-point motion is left out, and can change the response greatly where a hydrogen bond is short or a group of atoms turns easily.", "The coefficients are the independent ones of one domain, in Voigt's notation, with x along a and y in the plane of a and b. e is for a held strain, and d for a free crystal. Both change sign in the inverted crystal.", "The remaining notes are on the crystal's structure and ground state.", "In our tests on oxides, the gap in r²SCAN with a U missed measured ones by 0.5 eV on average, and was about as often too wide as too narrow.", "r²SCAN+U can choose the wrong magnetic order, or give one to a crystal that really has none."], "values": {"largest_longitudinal_e_C_per_m2": 0.61, "largest_longitudinal_d_pC_per_N": 9.9, "largest_shear_d_pC_per_N": 10.9, "size_of_hydrostatic_d_pC_per_N": 3.0, "largest_longitudinal_g_mV_m_per_N": 185, "largest_thickness_coupling_k2_percent": 7.7, "largest_shear_thickness_coupling_k2_percent": 3.9, "largest_clamped_film_e31f_C_per_m2": 0.24, "largest_harvesting_figure_GPa": 1.1, "e_C_per_m2": {"e11": -0.03, "e12": 0.1, "e13": -0.09, "e15": -0.08, "e24": -0.03, "e26": -0.03, "e31": -0.01, "e32": 0.0, "e33": -0.59, "e35": -0.09}, "d_pC_per_N": {"d11": -1.4, "d12": 3.1, "d13": -1.9, "d15": -4.9, "d24": -2.2, "d26": -1.6, "d31": 2.7, "d32": 2.3, "d33": -7.9, "d35": -8.2}, "elastic_constants_GPa": {"C11": 53.2, "C12": 27.3, "C13": 31.3, "C22": 60.2, "C23": 28.5, "C33": 107, "C44": 10.2, "C55": 21.3, "C66": 18.0, "C15": -3.9, "C25": -1.4, "C35": -13.0, "C46": 2.1}}, "structure": {"cell": {"a": 5.629, "b": 13.271, "c": 7.485, "beta": 95.21}, "sites": [["Cr", "4a", 0, 0.134, 0], ["H", "4a", 0.0863, 0.1051, 0.3567], ["H", "4a", 0.0501, 0.3349, 0.5352], ["H", "4a", 0.1855, 0.3092, 0.7253], ["H", "4a", 0.2341, 0.1977, 0.2926], ["H", "4a", 0.3654, 0.0812, 0.7924], ["H", "4a", 0.3894, 0.0252, 0.9793], ["S", "4a", 0.2387, 0.3832, 0.0808], ["O", "4a", 0.021, 0.4406, 0.1118], ["O", "4a", 0.1685, 0.1321, 0.2562], ["O", "4a", 0.1829, 0.3005, 0.9518], ["O", "4a", 0.1996, 0.3091, 0.595], ["O", "4a", 0.3207, 0.0859, 0.9165], ["O", "4a", 0.3313, 0.3351, 0.2544], ["O", "4a", 0.4208, 0.4506, 0.0158]], "relaxed_in": "r²SCAN+U (U = 1 eV on Cr)", "starting_structure": "a measured one from the Crystallography Open Database"}, "ground_state": {"method": "r²SCAN+U", "program": "dft", "energy_above_hull_meV_per_atom": 62, "magnetic_order": "antiferromagnetic"}, "notes_on_the_results": {"notes": ["The longitudinal e is largest in size along (x, y, z) = (0.17, 0.00, 0.98), at −0.61 C/m². Of that, −0.13 comes from the electrons with the atoms held, and −0.48 from the atoms' shifts, to which the vibration at 274 cm⁻¹ (76% O and 11% Cr, by kinetic energy) gives −0.45.", "A plate's most nearly longitudinal thickness vibration has a coupling k² of up to 7.7%, with the plate's normal along (x, y, z) = (0.40, 0.00, 0.92). Along it, the static permittivity with the cell held is 5.4, and the stiffness against stretching is 80 GPa. A shear thickness vibration's k² is up to 3.9%, with the normal along (x, y, z) = (−0.31, 0.00, 0.95). Its motion is along (x, y, z) = (0.96, 0.00, 0.28), with an e of 0.19 C/m² in size and a stiffness at zero field of 18.0 GPa. The static permittivity along that normal is 5.5.", "In a film that its substrate holds in the plane, the transverse coefficient e₃₁,f, which is the charge on its faces for a stretch in the plane, is up to 0.24 C/m² in size, with the film's normal along (x, y, z) = (0.43, 0.07, 0.90). With that normal, e₃₁,f is +0.24 C/m² for a stretch along (x, y, z) = (0.83, −0.43, −0.36), against +0.22 for one across that. Of the +0.24, +0.07 comes from the electrons with the atoms held, and +0.17 from the atoms' shifts, to which the vibration at 274 cm⁻¹ (76% O and 11% Cr, by kinetic energy) gives +0.30. The harvesting figure e₃₁,f²/ε is up to 1.1 GPa, with the normal along (x, y, z) = (0.43, 0.07, 0.90), where the film's relative permittivity is 5.9.", "In size, the largest longitudinal d is 9.9 pC/N, along (x, y, z) = (0.36, 0.00, 0.93). The largest voltage coefficient g of a plate with electrodes on its faces, which is d over the free crystal's permittivity, both along its normal, is 185 mV m/N, along (x, y, z) = (0.36, 0.00, 0.93). The largest shear coefficient of any cut is 10.9 pC/N in size, with the field along (x, y, z) = (−0.32, 0.00, 0.95), and the shear in a plane that contains the field. The hydrostatic coefficient, which is the polarisation that an equal pressure on all sides gives, is 3.0 pC/N in size.", "For comparison, the crystal was relaxed again and calculated wholly in PBEsol, with a U of 2.8 eV on Cr. Its volume there is 0.4% smaller. Its gap on the k-mesh is then 2.80 eV. That gives a largest longitudinal e of 0.57 C/m² and d of 8.2 pC/N. That relaxation, and any run in PBEsol with phonons or Berry phases, count in this record's times, but not in its values."]}, "run_times": {"this_property": ["r²SCAN+U finite-difference Γ-point phonons with their ground state (60 atoms, 24 k-points, spin-polarised): 56 min on 16 vCPUs (Intel Xeon).", "r²SCAN+U single point with Berry-phase polarisation, 100 runs (60 atoms, spin-polarised): from 19 s (40 k-points) to 3.0 min (60 k-points) on 16 vCPUs, summing to 2.8 h.", "HSE06 single point (60 atoms, 8 k-points, spin-polarised): 6.0 min on 16 vCPUs (Intel Xeon).", "HSE06 DFPT permittivity and Born charges with their ground state (60 atoms, 8 k-points, further k-points of its own for the field's response, spin-polarised): 12 min on 32 vCPUs (Intel Xeon).", "PBEsol+U single point, 2 runs (60 atoms, 16 k-points, spin-polarised): 14 to 20 s each on 16 vCPUs (Intel Xeon).", "PBEsol+U search for the lowest filling of the orbitals (60 atoms, 6 k-points, spin-polarised, light settings): 24 s on 4 vCPUs (Intel Xeon).", "PBEsol+U relaxation, 3 runs (60 atoms, spin-polarised): from 28 s (16 k-points, 9 steps) to 42 s (16 k-points, 4 steps) on 16 vCPUs, summing to 1.9 min.", "PBEsol+U single point with band energies, 2 runs (60 atoms, 80 k-points, spin-polarised): 2.1 min (bands at 31 k-points) and 2.2 min (bands at 57 k-points) on 16 vCPUs (Intel Xeon).", "PBEsol+U DFPT Γ-point phonons, permittivity and Born charges with their ground state (60 atoms, 24 k-points, further k-points of its own for the field's response, spin-polarised): 14 min on 16 vCPUs (Intel Xeon).", "PBEsol+U single point with Berry-phase polarisation, 9 runs (60 atoms, 40 k-points, spin-polarised): 19 to 62 s each on 16 vCPUs, summing to 4.7 min.", "Together these used 75 vCPU-hours."]}}